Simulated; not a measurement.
{"formula": "CaRh2Ge2", "space_group": "I4/mmm", "property": "relaxed structure and formation energy", "method": {"name": "r²SCAN", "program": "dft", "known_error": "On alloys and other crystals with few anions or none in our tests, it missed measured formation enthalpies by 0.05 eV per atom and volumes by 1.5% on average."}, "notes": ["A learned potential took the relaxation's first steps, and DFT finished it. No distortion of lower symmetry was looked for, except any that an order of spins or orbitals brings, so the crystal may be unstable against one.", "The hull is built from a list of measured and predicted phases of these elements, in the same method. Most of those were relaxed by a learned potential and then loosely by DFT, which in a few left the potential's cell as it was.", "In our tests the cohesive energies of 22 transition metals missed by 0.4 eV per atom on average, and a compound carries its elements' errors in proportion.", "The states at the Fermi level are averaged over about 0.1 eV.", "The formation energy is relative to fcc Ca, fcc Rh and diamond Ge.", "Our list of phases has no other structure of this formula, so none was compared."], "values": {"formation_energy_eV_per_atom": -0.867, "energy_above_hull_meV_per_atom": 0, "cohesive_energy_eV_per_atom": 5.01, "band_gap_eV": 0.0, "states_at_fermi_level_per_eV_per_atom": 0.27, "unenhanced_sommerfeld_coefficient_mJ_per_K2_per_mol_of_atoms": 0.65, "density_g_per_cm3": 7.27, "volume_Å3_per_atom": 17.88, "magnetic_order": "none", "dimensions_of_bonding": 3, "is_polar": false, "nearest_neighbours_Å": {"Rh–Ge": 2.44, "Ca–Ge": 3.21}, "neighbours": {"Ca": "8 Ge at 3.21 Å and 8 Rh at 3.33 Å", "Rh": "4 Ge at 2.44 Å, 4 Rh at 2.93 Å and 4 Ca at 3.33 Å", "Ge": "4 Rh at 2.44 Å, 1 Ge at 2.64 Å and 4 Ca at 3.21 Å"}, "lowest_mixture_of_other_formulas": [{"formula": "Ca5Rh19Ge12", "space_group": "P-62m", "share_of_atoms": 0.356, "formation_energy_eV_per_atom": -0.751, "structure_is_by_analogy": true}, {"formula": "Ca2Rh3Ge5", "space_group": "Ibam", "share_of_atoms": 0.346, "formation_energy_eV_per_atom": -0.704, "structure_is_from": "Alexandria"}, {"formula": "Ca3Rh4Ge4", "space_group": "I-43m", "share_of_atoms": 0.299, "formation_energy_eV_per_atom": -0.828, "structure_is_by_analogy": true}], "energy_above_that_mixture_meV_per_atom": -109}, "structure": {"cell": {"a": 4.141, "c": 10.425}, "sites": [["Ca", "2a", 0, 0, 0], ["Rh", "4d", 0, 0.5, 0.25], ["Ge", "4e", 0, 0, 0.3732]], "relaxed_in": "r²SCAN", "before_relaxation": {"source": "a calculated one from the Materials Project", "space_group": "I4/mmm", "cell": {"a": 4.146, "c": 10.411}, "sites": [["Ca", "2a", 0, 0, 0], ["Rh", "4d", 0, 0.5, 0.25], ["Ge", "4e", 0, 0, 0.3734]]}}, "notes_on_the_results": {"notes": ["The relaxed crystal is itself among the listed phases, one from the Materials Project, and the Materials Project or the COD lists a sample in its space group.", "No lower state came from starting with parallel spins."]}, "run_times": {"relaxation_and_ground_state": ["r²SCAN single point, 5 runs (5 atoms): from 5 s (400 k-points, light settings) to 26 s (400 k-points, spin-polarised, light settings) on 4 vCPUs (AMD EPYC), summing to 50 s.", "r²SCAN relaxation (5 atoms, 512 k-points, 5 steps): 16 s on 4 vCPUs (AMD EPYC).", "r²SCAN single point with band energies (5 atoms, 512 k-points, bands at 210 k-points): 8 s on 4 vCPUs (AMD EPYC).", "Together these used 4.9 vCPU-minutes."]}}